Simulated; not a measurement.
{"formula": "C2H6N3O4PS", "space_group": "Cc", "property": "Bader charges", "method": {"name": "r²SCAN+rVV10, with Bader's analysis of the density", "program": "our DFT code", "known_error": "In our tests on over 100 crystals, our DFT code's and VASP's mean charges of an element differed by 0.01 e in the median, and by about 0.3 e at most, in perchlorates, where our DFT code's match a calculation with all the electrons."}, "notes": ["Sites are numbered by element in the order of the structure's list, and are given only where an element's atoms differ by 0.05 e or more.", "A Bader charge is not an oxidation state: in a salt it's usually smaller, and in an alloy it also counts how the atoms share the space.", "Our own script averages the atoms' charges, and gives any maximum of the density on a bond between two like atoms of a non-metal or metalloid to those atoms.", "The remaining notes are on the crystal's structure and ground state.", "In a crystal of molecules, the gap in r²SCAN+rVV10 was typically 35 to 45% narrower than by G₀W₀ in our tests."], "structure": {"cell": {"a": 4.378, "b": 21.835, "c": 7.446, "beta": 95.41}, "sites": [["C", "4a", 0, 0.1304, 0], ["C", "4a", 0.0764, 0.2389, 0.0484], ["H", "4a", 0.0105, 0.1014, 0.5432], ["H", "4a", 0.0513, 0.0604, 0.8309], ["H", "4a", 0.1274, 0.2874, 0.0408], ["H", "4a", 0.3132, 0.3703, 0.7559], ["H", "4a", 0.3559, 0.4587, 0.5196], ["H", "4a", 0.4189, 0.0216, 0.2331], ["P", "4a", 0.4742, 0.0638, 0.5011], ["O", "4a", 0.1209, 0.4892, 0.1083], ["O", "4a", 0.2078, 0.3875, 0.9592], ["O", "4a", 0.225, 0.093, 0.6121], ["O", "4a", 0.2876, 0.0429, 0.3212], ["N", "4a", 0.4023, 0.3463, 0.6512], ["N", "4a", 0.4448, 0.2853, 0.6788], ["N", "4a", 0.4739, 0.4269, 0.4496], ["S", "4a", 0.163, 0.1884, 0.8803]], "relaxed_in": "r²SCAN+rVV10", "starting_structure": "a measured one from the Crystallography Open Database"}, "values": {"mean_charges_e": {"C": 0.79, "H": 0.53, "P": 3.87, "O": -1.51, "N": -0.99, "S": 0.4}, "charges_of_unlike_sites_e": {"C1": 1.09, "C2": 0.49, "H1": 0.67, "H2": 0.52, "H3": 0.2, "H4": 0.57, "H5": 0.55, "H6": 0.67, "N1": -0.88, "N2": -0.75, "N3": -1.33}, "mean_basin_volumes_Å3": {"C": 9.1, "H": 2.4, "P": 2.9, "O": 17.0, "N": 15.2, "S": 25.0}}, "ground_state": {"method": "r²SCAN+rVV10", "program": "our DFT code", "energy_above_hull_meV_per_atom": 142, "magnetic_order": "none"}, "run_times": {"this_property": ["Our DFT code, r²SCAN+rVV10 single point with Bader charges (34 atoms, 135 k-points): 28 s on 16 vCPUs (AMD EPYC)."]}}